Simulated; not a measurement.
{"material": "amorphous Hf₀.₈Sr₀.₂O₁.₁N₀.₄₇ on GaN", "family": "amorphous insulators on GaN and silicon carbide", "design": {"channel": "GaN", "host": "Hf", "guest": "Sr", "share": 0.2, "nitrogen": 0.3}, "what": "one periodic stack of amorphous Hf₀.₈Sr₀.₂O₁.₁N₀.₄₇ and GaN(0001), with two interfaces", "formula": "Ga120Hf34Sr8H18N142O52", "method": "Quenched from the melt with the learned potential PET-MAD, and partly relaxed in r²SCAN with the channel's inner planes held. The barriers use this stack's line-up, HSE06 edges for the channel, and dielectric-dependent PBE0 edges for the vibrating glass. The channel is two mirrored halves, whose backs are capped with hydrogen and face each other across a gap.", "check_against_measurements": {"summary": "Barriers for holes were compared with 18 photoemission values from three groups, mostly of simple oxides on GaN. A change of insulator within one group's values was 0.63 eV off, against 1.03 eV for predicting no change, but among the metal oxides alone it was hardly better than predicting no change. Barriers for electrons failed the same check (1.6 eV off, no better than no change), and oxynitrides, the interface's own dipole and the other properties are unchecked.", "properties": {"barrier for holes": {"bar": "missed, with an error in a change of 0.63 eV, where 0.5 was allowed and predicting no change gives 1.03", "least_change_taken_as_resolved": "0.65 eV"}}, "failed": {"barrier for electrons": "an error in a change of 1.63 eV, against a bar of 0.50 and 1.60 for predicting no change"}}, "known_limit": "Against 12 measured cases on GaN and SiC, ten of this method's conduction edges were within about 0.8 eV, as often high as low. MgO's was about 3 eV too low, and that of an oxide of Al and Ti 1.5 eV too high. So a change in the barrier for electrons between insulators was no better than predicting none.", "caveats": ["By our own rule, a cell is partly crystallised if its cations' strongest Bragg peak is over half a perfect crystal's. Glassy ones have 0.15 to 0.4 of it, and some lie between.", "The hybrid's gaps of these glasses can miss those of real films by about 2 eV either way. Silica's is 9.9 eV against a measured 8.9 (Afanas'ev and Stesmans, 2000), and MgO's barriers on GaN are 2.3 eV for holes and 0.1 for electrons, against a measured 1.2 and 2.8 (Supardan and colleagues, 2019)."], "against_photoemission": "This very pair wasn't compared. In the check's HfO₂ on GaN, the barrier for holes is 0.31 eV above the median of 2 series of measurements (whose values span 1.3 eV). Nitrogen moves the valence edge, and this design may miss by another amount.", "quench_ps": 13.8, "partly_crystallised": false, "strongest_bragg_peak_of_the_cations": 0.228, "barriers_ev": {"electrons": 1.887, "holes": -0.634}, "r2scan_gap_at_one_k_point_ev": 1.265, "largest_force_left_ev_angstrom": 0.038, "structure_from_learned_potential": {"lattice_angstrom": [[9.567, 5.524, 0.0], [-9.567, 5.524, 0.0], [0.0, 0.0, 46.961]], "sites_fractional": [["Ga", 0.0004, 0.5095, 0.598], ["Ga", 0.1667, 0.8489, 0.5949], ["Ga", 0.0037, 0.006, 0.584], ["Ga", 0.1596, 0.3329, 0.5988], ["Ga", 0.33, 0.6681, 0.5996], ["Ga", 0.319, 0.1554, 0.595], ["Ga", 0.4824, 0.4887, 0.6026], ["Ga", 0.6582, 0.8341, 0.6016], ["Ga", 0.497, 0.0083, 0.5967], ["Ga", 0.668, 0.3463, 0.6028], ["Ga", 0.83, 0.6756, 0.5968], ["Ga", 0.8363, 0.1752, 0.5912], ["N", 0.1681, 0.6785, 0.5842], ["N", 0.3363, 0.0032, 0.5806], ["N", 0.1684, 0.1736, 0.5802], ["N", 0.3269, 0.4999, 0.5849], ["N", 0.4998, 0.8401, 0.585], ["N", 0.4925, 0.3278, 0.5864], ["N", 0.6541, 0.6648, 0.5871], ["N", 0.8307, 0.0014, 0.5852], ["N", 0.6678, 0.176, 0.586], ["N", 0.8301, 0.5068, 0.584], ["N", 0.9968, 0.835, 0.5806], ["N", 0.9992, 0.3419, 0.5827], ["Ga", 0.1677, 0.6677, 0.5425], ["Ga", 0.3339, 0.0002, 0.5402], ["Ga", 0.1712, 0.1717, 0.5394], ["Ga", 0.3337, 0.5006, 0.5433], ["Ga", 0.4989, 0.8332, 0.5431], ["Ga", 0.5005, 0.3341, 0.5436], ["Ga", 0.6634, 0.6654, 0.5438], ["Ga", 0.8287, 0.9984, 0.5405], ["Ga", 0.6646, 0.1688, 0.5423], ["Ga", 0.8328, 0.4999, 0.5428], ["Ga", 0.9995, 0.8292, 0.5395], ["Ga", 0.0025, 0.3366, 0.5413], ["N", 0.0, 0.5, 0.5285], ["N", 0.1667, 0.8333, 0.5285], ["N", 0.0, 0.0, 0.5285], ["N", 0.1667, 0.3333, 0.5285], ["N", 0.3333, 0.6667, 0.5285], ["N", 0.3333, 0.1667, 0.5285], ["N", 0.5, 0.5, 0.5285], ["N", 0.6667, 0.8333, 0.5285], ["N", 0.5, 0.0, 0.5285], ["N", 0.6667, 0.3333, 0.5285], ["N", 0.8333, 0.6667, 0.5285], ["N", 0.8333, 0.1667, 0.5285], ["Ga", 0.0, 0.5, 0.4869], ["Ga", 0.1667, 0.8333, 0.4869], ["Ga", 0.0, 0.0, 0.4869], ["Ga", 0.1667, 0.3333, 0.4869], ["Ga", 0.3333, 0.6667, 0.4869], ["Ga", 0.3333, 0.1667, 0.4869], ["Ga", 0.5, 0.5, 0.4869], ["Ga", 0.6667, 0.8333, 0.4869], ["Ga", 0.5, 0.0, 0.4869], ["Ga", 0.6667, 0.3333, 0.4869], ["Ga", 0.8333, 0.6667, 0.4869], ["Ga", 0.8333, 0.1667, 0.4869], ["N", 0.1667, 0.6667, 0.4732], ["N", 0.3333, 1.0, 0.4732], ["N", 0.1667, 0.1667, 0.4732], ["N", 0.3333, 0.5, 0.4732], ["N", 0.5, 0.8333, 0.4732], ["N", 0.5, 0.3333, 0.4732], ["N", 0.6667, 0.6667, 0.4732], ["N", 0.8333, 1.0, 0.4732], ["N", 0.6667, 0.1667, 0.4732], ["N", 0.8333, 0.5, 0.4732], ["N", 0.0, 0.8333, 0.4732], ["N", 1.0, 0.3333, 0.4732], ["Ga", 0.1667, 0.6667, 0.4315], ["Ga", 0.3333, 1.0, 0.4315], ["Ga", 0.1667, 0.1667, 0.4315], ["Ga", 0.3333, 0.5, 0.4315], ["Ga", 0.5, 0.8333, 0.4315], ["Ga", 0.5, 0.3333, 0.4315], ["Ga", 0.6667, 0.6667, 0.4315], ["Ga", 0.8333, 1.0, 0.4315], ["Ga", 0.6667, 0.1667, 0.4315], ["Ga", 0.8333, 0.5, 0.4315], ["Ga", 0.0, 0.8333, 0.4315], ["Ga", 1.0, 0.3333, 0.4315], ["N", 0.0, 0.5, 0.4179], ["N", 0.1667, 0.8333, 0.4179], ["N", 0.0, 0.0, 0.4179], ["N", 0.1667, 0.3333, 0.4179], ["N", 0.3333, 0.6667, 0.4179], ["N", 0.3333, 0.1667, 0.4179], ["N", 0.5, 0.5, 0.4179], ["N", 0.6667, 0.8333, 0.4179], ["N", 0.5, 0.0, 0.4179], ["N", 0.6667, 0.3333, 0.4179], ["N", 0.8333, 0.6667, 0.4179], ["N", 0.8333, 0.1667, 0.4179], ["Ga", 0.0, 0.5, 0.3762], ["Ga", 0.1667, 0.8333, 0.3762], ["Ga", 0.0, 0.0, 0.3762], ["Ga", 0.1667, 0.3333, 0.3762], ["Ga", 0.3333, 0.6667, 0.3762], ["Ga", 0.3333, 0.1667, 0.3762], ["Ga", 0.5, 0.5, 0.3762], ["Ga", 0.6667, 0.8333, 0.3762], ["Ga", 0.5, 0.0, 0.3762], ["Ga", 0.6667, 0.3333, 0.3762], ["Ga", 0.8333, 0.6667, 0.3762], ["Ga", 0.8333, 0.1667, 0.3762], ["N", 0.1667, 0.6667, 0.3626], ["N", 0.3333, 1.0, 0.3626], ["N", 0.1667, 0.1667, 0.3626], ["N", 0.3333, 0.5, 0.3626], ["N", 0.5, 0.8333, 0.3626], ["N", 0.5, 0.3333, 0.3626], ["N", 0.6667, 0.6667, 0.3626], ["N", 0.8333, 1.0, 0.3626], ["N", 0.6667, 0.1667, 0.3626], ["N", 0.8333, 0.5, 0.3626], ["N", 0.0, 0.8333, 0.3626], ["N", 1.0, 0.3333, 0.3626], ["H", 0.3333, 1.0, 0.3409], ["H", 0.1667, 0.1667, 0.3409], ["H", 0.3333, 0.5, 0.3409], ["H", 0.5, 0.8333, 0.3409], ["H", 0.6667, 0.6667, 0.3409], ["H", 0.6667, 0.1667, 0.3409], ["H", 0.8333, 0.5, 0.3409], ["H", 0.0, 0.8333, 0.3409], ["H", 1.0, 0.3333, 0.3409], ["Ga", 0.0024, 0.4987, 0.0002], ["Ga", 0.1639, 0.8256, 0.0036], ["Ga", 0.0019, 0.996, 0.0013], ["Ga", 0.172, 0.3315, 0.9998], ["Ga", 0.3363, 0.6628, 0.9975], ["Ga", 0.3331, 0.1665, 0.0022], ["Ga", 0.5063, 0.498, 0.9948], ["Ga", 0.6649, 0.8229, 0.0031], ["Ga", 0.4996, 0.9965, 0.0091], ["Ga", 0.6705, 0.334, 0.9967], ["Ga", 0.8371, 0.6642, 0.0038], ["Ga", 0.8298, 0.1537, 0.9995], ["N", 0.1722, 0.6623, 0.0143], ["N", 0.3328, 0.9977, 0.0148], ["N", 0.1655, 0.1638, 0.0148], ["N", 0.3405, 0.5005, 0.0119], ["N", 0.498, 0.8283, 0.0142], ["N", 0.5039, 0.3322, 0.0123], ["N", 0.6648, 0.6567, 0.0148], ["N", 0.833, 0.9923, 0.0146], ["N", 0.6678, 0.166, 0.0125], ["N", 0.8344, 0.4926, 0.0143], ["N", 0.0024, 0.8327, 0.0158], ["N", 0.9984, 0.3256, 0.0119], ["Ga", 0.1677, 0.6651, 0.0556], ["Ga", 0.3315, 0.0002, 0.057], ["Ga", 0.166, 0.1667, 0.0559], ["Ga", 0.3355, 0.5004, 0.0541], ["Ga", 0.4989, 0.8299, 0.0566], ["Ga", 0.5019, 0.3352, 0.0543], ["Ga", 0.6653, 0.6636, 0.0557], ["Ga", 0.8339, 0.9995, 0.0558], ["Ga", 0.6697, 0.1702, 0.0558], ["Ga", 0.8335, 0.4983, 0.0555], ["Ga", 0.9998, 0.8337, 0.0566], ["Ga", 0.0004, 0.3326, 0.0545], ["N", 0.0, 0.5, 0.0689], ["N", 0.1667, 0.8333, 0.0689], ["N", 0.0, 0.0, 0.0689], ["N", 0.1667, 0.3333, 0.0689], ["N", 0.3333, 0.6667, 0.0689], ["N", 0.3333, 0.1667, 0.0689], ["N", 0.5, 0.5, 0.0689], ["N", 0.6667, 0.8333, 0.0689], ["N", 0.5, 0.0, 0.0689], ["N", 0.6667, 0.3333, 0.0689], ["N", 0.8333, 0.6667, 0.0689], ["N", 0.8333, 0.1667, 0.0689], ["Ga", 0.0, 0.5, 0.1106], ["Ga", 0.1667, 0.8333, 0.1106], ["Ga", 0.0, 0.0, 0.1106], ["Ga", 0.1667, 0.3333, 0.1106], ["Ga", 0.3333, 0.6667, 0.1106], ["Ga", 0.3333, 0.1667, 0.1106], ["Ga", 0.5, 0.5, 0.1106], ["Ga", 0.6667, 0.8333, 0.1106], ["Ga", 0.5, 0.0, 0.1106], ["Ga", 0.6667, 0.3333, 0.1106], ["Ga", 0.8333, 0.6667, 0.1106], ["Ga", 0.8333, 0.1667, 0.1106], ["N", 0.1667, 0.6667, 0.1242], ["N", 0.3333, 1.0, 0.1242], ["N", 0.1667, 0.1667, 0.1242], ["N", 0.3333, 0.5, 0.1242], ["N", 0.5, 0.8333, 0.1242], ["N", 0.5, 0.3333, 0.1242], ["N", 0.6667, 0.6667, 0.1242], ["N", 0.8333, 1.0, 0.1242], ["N", 0.6667, 0.1667, 0.1242], ["N", 0.8333, 0.5, 0.1242], ["N", 0.0, 0.8333, 0.1242], ["N", 1.0, 0.3333, 0.1242], ["Ga", 0.1667, 0.6667, 0.1659], ["Ga", 0.3333, 1.0, 0.1659], ["Ga", 0.1667, 0.1667, 0.1659], ["Ga", 0.3333, 0.5, 0.1659], ["Ga", 0.5, 0.8333, 0.1659], ["Ga", 0.5, 0.3333, 0.1659], ["Ga", 0.6667, 0.6667, 0.1659], ["Ga", 0.8333, 1.0, 0.1659], ["Ga", 0.6667, 0.1667, 0.1659], ["Ga", 0.8333, 0.5, 0.1659], ["Ga", 0.0, 0.8333, 0.1659], ["Ga", 1.0, 0.3333, 0.1659], ["N", 0.0, 0.5, 0.1795], ["N", 0.1667, 0.8333, 0.1795], ["N", 0.0, 0.0, 0.1795], ["N", 0.1667, 0.3333, 0.1795], ["N", 0.3333, 0.6667, 0.1795], ["N", 0.3333, 0.1667, 0.1795], ["N", 0.5, 0.5, 0.1795], ["N", 0.6667, 0.8333, 0.1795], ["N", 0.5, 0.0, 0.1795], ["N", 0.6667, 0.3333, 0.1795], ["N", 0.8333, 0.6667, 0.1795], ["N", 0.8333, 0.1667, 0.1795], ["Ga", 0.0, 0.5, 0.2212], ["Ga", 0.1667, 0.8333, 0.2212], ["Ga", 0.0, 0.0, 0.2212], ["Ga", 0.1667, 0.3333, 0.2212], ["Ga", 0.3333, 0.6667, 0.2212], ["Ga", 0.3333, 0.1667, 0.2212], ["Ga", 0.5, 0.5, 0.2212], ["Ga", 0.6667, 0.8333, 0.2212], ["Ga", 0.5, 0.0, 0.2212], ["Ga", 0.6667, 0.3333, 0.2212], ["Ga", 0.8333, 0.6667, 0.2212], ["Ga", 0.8333, 0.1667, 0.2212], ["N", 0.1667, 0.6667, 0.2348], ["N", 0.3333, 1.0, 0.2348], ["N", 0.1667, 0.1667, 0.2348], ["N", 0.3333, 0.5, 0.2348], ["N", 0.5, 0.8333, 0.2348], ["N", 0.5, 0.3333, 0.2348], ["N", 0.6667, 0.6667, 0.2348], ["N", 0.8333, 1.0, 0.2348], ["N", 0.6667, 0.1667, 0.2348], ["N", 0.8333, 0.5, 0.2348], ["N", 0.0, 0.8333, 0.2348], ["N", 1.0, 0.3333, 0.2348], ["H", 0.3333, 1.0, 0.2566], ["H", 0.1667, 0.1667, 0.2566], ["H", 0.3333, 0.5, 0.2566], ["H", 0.5, 0.8333, 0.2566], ["H", 0.6667, 0.6667, 0.2566], ["H", 0.6667, 0.1667, 0.2566], ["H", 0.8333, 0.5, 0.2566], ["H", 0.0, 0.8333, 0.2566], ["H", 1.0, 0.3333, 0.2566], ["Sr", 0.6671, 0.7522, 0.6941], ["N", 0.6863, 0.3919, 0.6417], ["O", 0.6284, 0.0922, 0.8817], ["Hf", 0.7639, 0.9878, 0.759], ["N", 0.9687, 0.8556, 0.809], ["O", 0.856, 0.6619, 0.9657], ["O", 0.1831, 0.1833, 0.7418], ["O", 0.3649, 0.4446, 0.7592], ["Hf", 0.0346, 0.1059, 0.8778], ["O", 0.8364, 0.9816, 0.7202], ["Hf", 0.3275, 0.3195, 0.9344], ["N", 0.7356, 0.7288, 0.9182], ["Hf", 0.5285, 0.6758, 0.926], ["O", 0.998, 0.9834, 0.961], ["Hf", 0.5557, 0.3923, 0.6728], ["O", 0.0345, 0.5185, 0.9619], ["Hf", 0.646, 0.237, 0.8531], ["O", 0.0427, 0.9378, 0.9066], ["N", 0.1165, 0.5292, 0.9053], ["Hf", 0.3442, 0.5379, 0.7237], ["O", 0.8777, 0.7368, 0.6342], ["N", 0.9847, 0.5948, 0.6919], ["O", 0.0369, 0.2691, 0.8614], ["O", 0.3558, 0.2046, 0.6762], ["N", 0.3448, 0.675, 0.6393], ["O", 0.2595, 0.8673, 0.9164], ["Hf", 0.4666, 0.0101, 0.7994], ["O", 0.5523, 0.9027, 0.6952], ["N", 0.5198, 0.492, 0.9533], ["N", 0.5247, 0.7148, 0.7382], ["O", 0.38, 0.4889, 0.9076], ["O", 0.0639, 0.1731, 0.6874], ["Hf", 0.5746, 0.6094, 0.7694], ["Hf", 0.0426, 0.0339, 0.7173], ["Hf", 0.4493, 0.8661, 0.7322], ["O", 0.9339, 0.1547, 0.7739], ["O", 0.8367, 0.393, 0.8555], ["O", 0.5405, 0.7189, 0.8788], ["Hf", 0.34, 0.1829, 0.8284], ["N", 0.1144, 0.2598, 0.6345], ["Sr", 0.966, 0.0015, 0.6477], ["O", 0.4593, 0.0179, 0.6361], ["O", 0.6646, 0.8775, 0.6406], ["O", 0.3112, 0.1517, 0.9632], ["Hf", 0.8039, 0.4928, 0.7227], ["Hf", 0.1253, 0.7932, 0.7121], ["O", 0.8573, 0.9174, 0.8639], ["Hf", 0.6777, 0.9317, 0.8785], ["Sr", 0.4159, 0.1998, 0.7384], ["Hf", 0.2473, 0.9676, 0.8775], ["O", 0.85, 0.3567, 0.7379], ["N", 0.3678, 0.0026, 0.8414], ["Hf", 0.8836, 0.7555, 0.8874], ["Hf", 0.7716, 0.8104, 0.8242], ["O", 0.3988, 0.1357, 0.7889], ["N", 0.7243, 0.5665, 0.7557], ["Hf", 0.7279, 0.5381, 0.9394], ["Sr", 0.9857, 0.3058, 0.9348], ["Hf", 0.8687, 0.574, 0.6548], ["Hf", 0.244, 0.3344, 0.6672], ["O", 0.3493, 0.6786, 0.9566], ["Hf", 0.168, 0.607, 0.6655], ["Sr", 0.9305, 0.2957, 0.6956], ["Hf", 0.2048, 0.4352, 0.8778], ["Hf", 0.0087, 0.5564, 0.8718], ["N", 0.5861, 0.9983, 0.763], ["N", 0.0704, 0.7666, 0.8649], ["Sr", 0.5496, 0.0809, 0.9304], ["O", 0.227, 0.2482, 0.8074], ["O", 0.7307, 0.5764, 0.6862], ["O", 0.2617, 0.675, 0.7337], ["N", 0.2942, 0.8061, 0.7953], ["O", 0.6534, 0.9045, 0.8344], ["O", 0.3481, 0.4683, 0.8492], ["Hf", 0.5461, 0.5229, 0.8512], ["O", 0.6552, 0.1692, 0.8158], ["O", 0.3286, 0.1285, 0.912], ["O", 0.0152, 0.8712, 0.7418], ["O", 0.1946, 0.3303, 0.961], ["O", 0.4447, 0.476, 0.6972], ["O", 0.8628, 0.5746, 0.9046], ["O", 0.4383, 0.4363, 0.6409], ["O", 0.6187, 0.3274, 0.7078], ["O", 0.6479, 0.7984, 0.9649], ["O", 0.0138, 0.6514, 0.7458], ["O", 0.8575, 0.0582, 0.9059], ["Sr", 0.8632, 0.3387, 0.7898], ["O", 0.3173, 0.9457, 0.7303], ["Hf", 0.1161, 0.8097, 0.8218], ["Hf", 0.9132, 0.7278, 0.7726], ["N", 0.2742, 0.8243, 0.6774], ["O", 0.1638, 0.5602, 0.8501], ["O", 0.1562, 0.2551, 0.9072], ["O", 0.7579, 0.6598, 0.8542], ["N", 0.1916, 0.4647, 0.6901], ["Hf", 0.2749, 0.0036, 0.6628], ["Hf", 0.8089, 0.9383, 0.9414], ["Hf", 0.4732, 0.8642, 0.6558], ["O", 0.8009, 0.1049, 0.9611], ["O", 0.7512, 0.8211, 0.7782], ["O", 0.5963, 0.8894, 0.9202], ["N", 0.9987, 0.6291, 0.8], ["N", 0.5212, 0.3273, 0.8491], ["N", 0.5782, 0.6205, 0.8131], ["Hf", 0.1751, 0.9794, 0.94], ["O", 0.1651, 0.8246, 0.9646], ["N", 0.0944, 0.9336, 0.6865], ["Sr", 0.3992, 0.7011, 0.8314], ["O", 0.1905, 0.9982, 0.6247], ["Hf", 0.1824, 0.6706, 0.9379], ["Hf", 0.1534, 0.2829, 0.7748], ["Hf", 0.151, 0.6371, 0.7733], ["N", 0.0104, 0.5245, 0.637], ["N", 0.1804, 0.0828, 0.8569], ["O", 0.6832, 0.3424, 0.9567], ["O", 0.1257, 0.4482, 0.7799]]}, "structure_after_r2scan": {"lattice_angstrom": [[9.567, 5.524, 0.0], [-9.567, 5.524, 0.0], [0.0, 0.0, 46.961]], "sites_fractional": [["Ga", 0.0003, 0.5092, 0.5971], ["Ga", 0.1667, 0.8476, 0.5948], ["Ga", 0.0117, 0.0086, 0.5884], ["Ga", 0.1577, 0.3299, 0.5989], ["Ga", 0.3294, 0.6658, 0.5998], ["Ga", 0.3237, 0.1577, 0.5947], ["Ga", 0.4806, 0.4846, 0.6017], ["Ga", 0.6577, 0.8333, 0.6013], ["Ga", 0.498, 0.0076, 0.5966], ["Ga", 0.6684, 0.3445, 0.602], ["Ga", 0.829, 0.6748, 0.5963], ["Ga", 0.8424, 0.1754, 0.5939], ["N", 0.1695, 0.6786, 0.5839], ["N", 0.3368, 0.0032, 0.5805], ["N", 0.1725, 0.175, 0.5802], ["N", 0.3255, 0.4977, 0.5847], ["N", 0.4993, 0.8387, 0.5847], ["N", 0.4954, 0.328, 0.5851], ["N", 0.6524, 0.6633, 0.5867], ["N", 0.8343, 0.0003, 0.5854], ["N", 0.6714, 0.1742, 0.5861], ["N", 0.8302, 0.507, 0.5835], ["N", 0.9967, 0.835, 0.5807], ["N", 0.0001, 0.3423, 0.5822], ["Ga", 0.168, 0.668, 0.5427], ["Ga", 0.334, 0.0003, 0.5404], ["Ga", 0.17, 0.1704, 0.5399], ["Ga", 0.3328, 0.4998, 0.5434], ["Ga", 0.499, 0.8332, 0.5432], ["Ga", 0.5006, 0.3338, 0.5433], ["Ga", 0.6629, 0.6652, 0.5439], ["Ga", 0.8306, 0.9986, 0.5417], ["Ga", 0.6664, 0.1689, 0.543], ["Ga", 0.8327, 0.5002, 0.5427], ["Ga", 0.9994, 0.8308, 0.5401], ["Ga", 0.0016, 0.3358, 0.5415], ["N", 0.0, 0.5, 0.5285], ["N", 0.1667, 0.8333, 0.5285], ["N", 0.0, 0.0, 0.5285], ["N", 0.1667, 0.3333, 0.5285], ["N", 0.3333, 0.6667, 0.5285], ["N", 0.3333, 0.1667, 0.5285], ["N", 0.5, 0.5, 0.5285], ["N", 0.6667, 0.8333, 0.5285], ["N", 0.5, 0.0, 0.5285], ["N", 0.6667, 0.3333, 0.5285], ["N", 0.8333, 0.6667, 0.5285], ["N", 0.8333, 0.1667, 0.5285], ["Ga", 0.0, 0.5, 0.4869], ["Ga", 0.1667, 0.8333, 0.4869], ["Ga", 0.0, 0.0, 0.4869], ["Ga", 0.1667, 0.3333, 0.4869], ["Ga", 0.3333, 0.6667, 0.4869], ["Ga", 0.3333, 0.1667, 0.4869], ["Ga", 0.5, 0.5, 0.4869], ["Ga", 0.6667, 0.8333, 0.4869], ["Ga", 0.5, 0.0, 0.4869], ["Ga", 0.6667, 0.3333, 0.4869], ["Ga", 0.8333, 0.6667, 0.4869], ["Ga", 0.8333, 0.1667, 0.4869], ["N", 0.1667, 0.6667, 0.4732], ["N", 0.3333, 1.0, 0.4732], ["N", 0.1667, 0.1667, 0.4732], ["N", 0.3333, 0.5, 0.4732], ["N", 0.5, 0.8333, 0.4732], ["N", 0.5, 0.3333, 0.4732], ["N", 0.6667, 0.6667, 0.4732], ["N", 0.8333, 1.0, 0.4732], ["N", 0.6667, 0.1667, 0.4732], ["N", 0.8333, 0.5, 0.4732], ["N", 0.0, 0.8333, 0.4732], ["N", 1.0, 0.3333, 0.4732], ["Ga", 0.1667, 0.6667, 0.4315], ["Ga", 0.3333, 1.0, 0.4315], ["Ga", 0.1667, 0.1667, 0.4315], ["Ga", 0.3333, 0.5, 0.4315], ["Ga", 0.5, 0.8333, 0.4315], ["Ga", 0.5, 0.3333, 0.4315], ["Ga", 0.6667, 0.6667, 0.4315], ["Ga", 0.8333, 1.0, 0.4315], ["Ga", 0.6667, 0.1667, 0.4315], ["Ga", 0.8333, 0.5, 0.4315], ["Ga", 0.0, 0.8333, 0.4315], ["Ga", 1.0, 0.3333, 0.4315], ["N", 0.0, 0.5, 0.4179], ["N", 0.1667, 0.8333, 0.4179], ["N", 0.0, 0.0, 0.4179], ["N", 0.1667, 0.3333, 0.4179], ["N", 0.3333, 0.6667, 0.4179], ["N", 0.3333, 0.1667, 0.4179], ["N", 0.5, 0.5, 0.4179], ["N", 0.6667, 0.8333, 0.4179], ["N", 0.5, 0.0, 0.4179], ["N", 0.6667, 0.3333, 0.4179], ["N", 0.8333, 0.6667, 0.4179], ["N", 0.8333, 0.1667, 0.4179], ["Ga", 0.0, 0.5, 0.3762], ["Ga", 0.1667, 0.8333, 0.3762], ["Ga", 0.0, 0.0, 0.3762], ["Ga", 0.1667, 0.3333, 0.3762], ["Ga", 0.3333, 0.6667, 0.3762], ["Ga", 0.3333, 0.1667, 0.3762], ["Ga", 0.5, 0.5, 0.3762], ["Ga", 0.6667, 0.8333, 0.3762], ["Ga", 0.5, 0.0, 0.3762], ["Ga", 0.6667, 0.3333, 0.3762], ["Ga", 0.8333, 0.6667, 0.3762], ["Ga", 0.8333, 0.1667, 0.3762], ["N", 0.1667, 0.6667, 0.3626], ["N", 0.3333, 1.0, 0.3626], ["N", 0.1667, 0.1667, 0.3626], ["N", 0.3333, 0.5, 0.3626], ["N", 0.5, 0.8333, 0.3626], ["N", 0.5, 0.3333, 0.3626], ["N", 0.6667, 0.6667, 0.3626], ["N", 0.8333, 1.0, 0.3626], ["N", 0.6667, 0.1667, 0.3626], ["N", 0.8333, 0.5, 0.3626], ["N", 0.0, 0.8333, 0.3626], ["N", 1.0, 0.3333, 0.3626], ["H", 0.3333, 1.0, 0.3409], ["H", 0.1667, 0.1667, 0.3409], ["H", 0.3333, 0.5, 0.3409], ["H", 0.5, 0.8333, 0.3409], ["H", 0.6667, 0.6667, 0.3409], ["H", 0.6667, 0.1667, 0.3409], ["H", 0.8333, 0.5, 0.3409], ["H", 0.0, 0.8333, 0.3409], ["H", 1.0, 0.3333, 0.3409], ["Ga", 0.0017, 0.4993, 0.0], ["Ga", 0.1634, 0.8262, 0.003], ["Ga", 0.0018, 0.9969, 0.0005], ["Ga", 0.1712, 0.3323, 0.9999], ["Ga", 0.3357, 0.6637, 0.9975], ["Ga", 0.3323, 0.1672, 0.0018], ["Ga", 0.5059, 0.4991, 0.9947], ["Ga", 0.6652, 0.8239, 0.0032], ["Ga", 0.5002, 0.9975, 0.0087], ["Ga", 0.6695, 0.3353, 0.9963], ["Ga", 0.8363, 0.6649, 0.003], ["Ga", 0.8311, 0.1552, 0.9998], ["N", 0.172, 0.6635, 0.0143], ["N", 0.3328, 0.9982, 0.0145], ["N", 0.1649, 0.1643, 0.0148], ["N", 0.34, 0.5016, 0.0121], ["N", 0.4978, 0.829, 0.0144], ["N", 0.5031, 0.3323, 0.0125], ["N", 0.6651, 0.6574, 0.0149], ["N", 0.8335, 0.9928, 0.0148], ["N", 0.6682, 0.1673, 0.0127], ["N", 0.834, 0.4938, 0.0141], ["N", 0.0019, 0.833, 0.0155], ["N", 0.9989, 0.3275, 0.0125], ["Ga", 0.1677, 0.6654, 0.0553], ["Ga", 0.3314, 0.0003, 0.0565], ["Ga", 0.1657, 0.1666, 0.0556], ["Ga", 0.3355, 0.5005, 0.0539], ["Ga", 0.4988, 0.83, 0.0563], ["Ga", 0.5018, 0.3353, 0.054], ["Ga", 0.6655, 0.6635, 0.0555], ["Ga", 0.8342, 0.9994, 0.0556], ["Ga", 0.6697, 0.1705, 0.0554], ["Ga", 0.8333, 0.4985, 0.0551], ["Ga", 0.9995, 0.8337, 0.0562], ["Ga", 0.0006, 0.3329, 0.0544], ["N", 0.0, 0.5, 0.0689], ["N", 0.1667, 0.8333, 0.0689], ["N", 0.0, 0.0, 0.0689], ["N", 0.1667, 0.3333, 0.0689], ["N", 0.3333, 0.6667, 0.0689], ["N", 0.3333, 0.1667, 0.0689], ["N", 0.5, 0.5, 0.0689], ["N", 0.6667, 0.8333, 0.0689], ["N", 0.5, 0.0, 0.0689], ["N", 0.6667, 0.3333, 0.0689], ["N", 0.8333, 0.6667, 0.0689], ["N", 0.8333, 0.1667, 0.0689], ["Ga", 0.0, 0.5, 0.1106], ["Ga", 0.1667, 0.8333, 0.1106], ["Ga", 0.0, 0.0, 0.1106], ["Ga", 0.1667, 0.3333, 0.1106], ["Ga", 0.3333, 0.6667, 0.1106], ["Ga", 0.3333, 0.1667, 0.1106], ["Ga", 0.5, 0.5, 0.1106], ["Ga", 0.6667, 0.8333, 0.1106], ["Ga", 0.5, 0.0, 0.1106], ["Ga", 0.6667, 0.3333, 0.1106], ["Ga", 0.8333, 0.6667, 0.1106], ["Ga", 0.8333, 0.1667, 0.1106], ["N", 0.1667, 0.6667, 0.1242], ["N", 0.3333, 1.0, 0.1242], ["N", 0.1667, 0.1667, 0.1242], ["N", 0.3333, 0.5, 0.1242], ["N", 0.5, 0.8333, 0.1242], ["N", 0.5, 0.3333, 0.1242], ["N", 0.6667, 0.6667, 0.1242], ["N", 0.8333, 1.0, 0.1242], ["N", 0.6667, 0.1667, 0.1242], ["N", 0.8333, 0.5, 0.1242], ["N", 0.0, 0.8333, 0.1242], ["N", 1.0, 0.3333, 0.1242], ["Ga", 0.1667, 0.6667, 0.1659], ["Ga", 0.3333, 1.0, 0.1659], ["Ga", 0.1667, 0.1667, 0.1659], ["Ga", 0.3333, 0.5, 0.1659], ["Ga", 0.5, 0.8333, 0.1659], ["Ga", 0.5, 0.3333, 0.1659], ["Ga", 0.6667, 0.6667, 0.1659], ["Ga", 0.8333, 1.0, 0.1659], ["Ga", 0.6667, 0.1667, 0.1659], ["Ga", 0.8333, 0.5, 0.1659], ["Ga", 0.0, 0.8333, 0.1659], ["Ga", 1.0, 0.3333, 0.1659], ["N", 0.0, 0.5, 0.1795], ["N", 0.1667, 0.8333, 0.1795], ["N", 0.0, 0.0, 0.1795], ["N", 0.1667, 0.3333, 0.1795], ["N", 0.3333, 0.6667, 0.1795], ["N", 0.3333, 0.1667, 0.1795], ["N", 0.5, 0.5, 0.1795], ["N", 0.6667, 0.8333, 0.1795], ["N", 0.5, 0.0, 0.1795], ["N", 0.6667, 0.3333, 0.1795], ["N", 0.8333, 0.6667, 0.1795], ["N", 0.8333, 0.1667, 0.1795], ["Ga", 0.0, 0.5, 0.2212], ["Ga", 0.1667, 0.8333, 0.2212], ["Ga", 0.0, 0.0, 0.2212], ["Ga", 0.1667, 0.3333, 0.2212], ["Ga", 0.3333, 0.6667, 0.2212], ["Ga", 0.3333, 0.1667, 0.2212], ["Ga", 0.5, 0.5, 0.2212], ["Ga", 0.6667, 0.8333, 0.2212], ["Ga", 0.5, 0.0, 0.2212], ["Ga", 0.6667, 0.3333, 0.2212], ["Ga", 0.8333, 0.6667, 0.2212], ["Ga", 0.8333, 0.1667, 0.2212], ["N", 0.1667, 0.6667, 0.2348], ["N", 0.3333, 1.0, 0.2348], ["N", 0.1667, 0.1667, 0.2348], ["N", 0.3333, 0.5, 0.2348], ["N", 0.5, 0.8333, 0.2348], ["N", 0.5, 0.3333, 0.2348], ["N", 0.6667, 0.6667, 0.2348], ["N", 0.8333, 1.0, 0.2348], ["N", 0.6667, 0.1667, 0.2348], ["N", 0.8333, 0.5, 0.2348], ["N", 0.0, 0.8333, 0.2348], ["N", 1.0, 0.3333, 0.2348], ["H", 0.3333, 1.0, 0.2566], ["H", 0.1667, 0.1667, 0.2566], ["H", 0.3333, 0.5, 0.2566], ["H", 0.5, 0.8333, 0.2566], ["H", 0.6667, 0.6667, 0.2566], ["H", 0.6667, 0.1667, 0.2566], ["H", 0.8333, 0.5, 0.2566], ["H", 0.0, 0.8333, 0.2566], ["H", 1.0, 0.3333, 0.2566], ["Sr", 0.6502, 0.7365, 0.692], ["N", 0.6805, 0.388, 0.6406], ["O", 0.62, 0.084, 0.8805], ["Hf", 0.7578, 0.972, 0.7569], ["N", 0.9635, 0.8379, 0.8088], ["O", 0.8517, 0.6604, 0.965], ["O", 0.1831, 0.1701, 0.7401], ["O", 0.3641, 0.43, 0.7569], ["Hf", 0.0339, 0.1027, 0.8774], ["O", 0.8257, 0.963, 0.7177], ["Hf", 0.3231, 0.3204, 0.9348], ["N", 0.728, 0.7294, 0.9174], ["Hf", 0.521, 0.6817, 0.9266], ["O", 0.9971, 0.9833, 0.9608], ["Hf", 0.545, 0.382, 0.6719], ["O", 0.0336, 0.5177, 0.9621], ["Hf", 0.6445, 0.225, 0.8505], ["O", 0.0397, 0.93, 0.906], ["N", 0.1109, 0.5259, 0.9055], ["Hf", 0.3312, 0.5231, 0.7226], ["O", 0.8678, 0.7319, 0.6338], ["N", 0.9764, 0.5822, 0.6909], ["O", 0.0411, 0.2666, 0.8604], ["O", 0.3458, 0.195, 0.6755], ["N", 0.3415, 0.6664, 0.6394], ["O", 0.2563, 0.8631, 0.9159], ["Hf", 0.4608, 0.9922, 0.7972], ["O", 0.5421, 0.8933, 0.6946], ["N", 0.5156, 0.4923, 0.9538], ["N", 0.5126, 0.6999, 0.7364], ["O", 0.3715, 0.4909, 0.9096], ["O", 0.0561, 0.1615, 0.687], ["Hf", 0.5685, 0.5971, 0.7671], ["Hf", 0.034, 0.0207, 0.7172], ["Hf", 0.4407, 0.8529, 0.7317], ["O", 0.9323, 0.1385, 0.7705], ["O", 0.8302, 0.3843, 0.8546], ["O", 0.5104, 0.736, 0.8828], ["Hf", 0.3265, 0.1579, 0.8257], ["N", 0.0872, 0.2397, 0.6332], ["Sr", 0.9354, 0.9834, 0.6503], ["O", 0.4534, 0.0133, 0.6351], ["O", 0.6608, 0.8769, 0.64], ["O", 0.3074, 0.1514, 0.9633], ["Hf", 0.796, 0.4822, 0.7213], ["Hf", 0.1175, 0.7816, 0.7118], ["O", 0.8561, 0.9132, 0.8631], ["Hf", 0.6733, 0.9293, 0.879], ["Sr", 0.4134, 0.1876, 0.7373], ["Hf", 0.2372, 0.9531, 0.8763], ["O", 0.8385, 0.3442, 0.737], ["N", 0.3448, 0.9729, 0.8387], ["Hf", 0.8758, 0.7518, 0.8867], ["Hf", 0.766, 0.8014, 0.8234], ["O", 0.3934, 0.117, 0.7866], ["N", 0.7177, 0.5543, 0.7541], ["Hf", 0.7211, 0.539, 0.9386], ["Sr", 0.9824, 0.3034, 0.9344], ["Hf", 0.8619, 0.5683, 0.6542], ["Hf", 0.2275, 0.3189, 0.6658], ["O", 0.3472, 0.6803, 0.9568], ["Hf", 0.16, 0.5975, 0.665], ["Sr", 0.9208, 0.2824, 0.6958], ["Hf", 0.2047, 0.4337, 0.8783], ["Hf", 0.0017, 0.5479, 0.8717], ["N", 0.5827, 0.986, 0.7614], ["N", 0.0585, 0.7548, 0.8642], ["Sr", 0.5392, 0.0835, 0.9285], ["O", 0.225, 0.2404, 0.8062], ["O", 0.7208, 0.566, 0.6852], ["O", 0.2497, 0.6623, 0.7302], ["N", 0.2933, 0.7879, 0.7919], ["O", 0.6491, 0.8935, 0.8347], ["O", 0.3589, 0.4722, 0.8519], ["Hf", 0.543, 0.4981, 0.8455], ["O", 0.6517, 0.1512, 0.8141], ["O", 0.3283, 0.1243, 0.9122], ["O", 0.0086, 0.8599, 0.7413], ["O", 0.1895, 0.3302, 0.9614], ["O", 0.4326, 0.4683, 0.6942], ["O", 0.85, 0.5672, 0.9038], ["O", 0.4191, 0.4112, 0.6381], ["O", 0.6112, 0.3163, 0.7057], ["O", 0.6465, 0.7969, 0.9655], ["O", 0.0046, 0.6393, 0.7445], ["O", 0.8588, 0.0576, 0.9056], ["Sr", 0.8589, 0.3239, 0.7878], ["O", 0.31, 0.9343, 0.7286], ["Hf", 0.1101, 0.7889, 0.8208], ["Hf", 0.9052, 0.7128, 0.7719], ["N", 0.2643, 0.8167, 0.6752], ["O", 0.1594, 0.5546, 0.8503], ["O", 0.1541, 0.2521, 0.9073], ["O", 0.7379, 0.6508, 0.8548], ["N", 0.1782, 0.4481, 0.6885], ["Hf", 0.2603, 0.9943, 0.6622], ["Hf", 0.8045, 0.9387, 0.9411], ["Hf", 0.4619, 0.8591, 0.6557], ["O", 0.8078, 0.1088, 0.962], ["O", 0.7475, 0.8091, 0.777], ["O", 0.6067, 0.904, 0.923], ["N", 0.9928, 0.6094, 0.7984], ["N", 0.5136, 0.3034, 0.8433], ["N", 0.5736, 0.6106, 0.8105], ["Hf", 0.1738, 0.9786, 0.939], ["O", 0.1642, 0.8251, 0.9643], ["N", 0.0826, 0.9209, 0.6859], ["Sr", 0.3978, 0.6972, 0.8329], ["O", 0.1799, 0.9927, 0.6237], ["Hf", 0.1791, 0.6689, 0.9376], ["Hf", 0.1519, 0.2684, 0.7726], ["Hf", 0.1445, 0.6219, 0.7708], ["N", 0.0072, 0.5257, 0.6358], ["N", 0.1834, 0.0816, 0.8577], ["O", 0.6786, 0.3431, 0.9566], ["O", 0.1241, 0.4336, 0.7742]]}, "definitions": "The barrier for holes is the channel's valence edge less the insulator's, and that for electrons is the insulator's conduction edge less the channel's. By our own rule, the glass's valence edge passes over one filled level for every 20 anions, which in oxides usually puts it 0.2 to 0.7 eV under the highest, and with nitrogen can put it further. Its conduction edge passes over up to as many empty levels that are spread over fewer than ten atoms.", "run_times": ["r²SCAN and HSE06 on the channel's crystal (4 atoms): 11 s on 16 vCPUs (Intel Xeon).", "melt, quench and vibrations of the glass with PET-MAD, 6 runs (103 atoms): 1,780 to 2,377 s each on 4 vCPUs (AMD EPYC).", "r²SCAN relaxation of the glass in the DFT code, 6 runs (103 atoms): 278 to 974 s each on 16 vCPUs (AMD EPYC, Intel Xeon).", "levels of the glass in the DFT code, once with HSE06 and twice with dielectric-dependent PBE0, 6 runs (103 atoms): 514 to 1,529 s each on 16 vCPUs (AMD EPYC, Intel Xeon).", "melt and quench of the insulator on the channel with PET-MAD, 10 runs (284 atoms): 1,105 to 1,804 s each on 16 vCPUs (AMD EPYC, Intel Xeon).", "r²SCAN relaxation of the stack in the DFT code, 10 runs (374 atoms): 519 to 930 s each on 16 vCPUs (AMD EPYC, Intel Xeon)."]}